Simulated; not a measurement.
{"formula": "C12H16CuN2O8", "space_group": "P-1", "property": "refractive index and optical absorption", "method": {"name": "r²SCAN+rVV10 by independent particles, moved to HSE06's gap, without excitons, local fields, phonons or spin–orbit coupling", "program": "dft", "known_error": "We have no test on magnets, and in our tests on 54 other crystals with direct gaps over 1.2 eV, it missed the refractive index measured below the gap by 3% on average."}, "notes": ["The onsets share the error of HSE06's gap. In our tests on nine magnetic oxides of copper, HSE06's gap was always wider than the measured one, by 1.4 eV on average.", "Coordinates of k are in the reciprocal axes of the conventional cell.", "The remaining notes are on the crystal's structure and ground state.", "r²SCAN binds monovalent Cu in oxides too weakly against divalent Cu and the metal, by about 0.1 eV for each Cu atom in our test against measurement. So it makes Cu₂O unstable against CuO and Cu, though the real one is stable.", "Without a U, the gap in r²SCAN+rVV10 of a compound with moments on an open d shell can be several times too narrow.", "r²SCAN+rVV10 can choose the wrong magnetic order, or give one to a crystal that really has none."], "caution": "Some of these results are doubtful; see the notes after them.", "structure": {"cell": {"a": 6.176, "b": 6.654, "c": 9.219, "alpha": 99.41, "beta": 104.95, "gamma": 109.14}, "sites": [["N", "2i", 0.2277, 0.132, 0.2169], ["H", "2i", 0.0582, 0.9326, 0.6988], ["H", "2i", 0.0677, 0.6596, 0.878], ["H", "2i", 0.137, 0.3452, 0.8496], ["H", "2i", 0.244, 0.7567, 0.055], ["H", "2i", 0.1766, 0.653, 0.5776], ["H", "2i", 0.209, 0.1881, 0.5813], ["H", "2i", 0.3757, 0.3042, 0.8758], ["H", "2i", 0.4674, 0.7888, 0.8501], ["Cu", "1a", 0, 0, 0], ["C", "2i", 0.1381, 0.1279, 0.3347], ["C", "2i", 0.2963, 0.6687, 0.3107], ["C", "2i", 0.2865, 0.1933, 0.4886], ["C", "2i", 0.3707, 0.7179, 0.5993], ["C", "2i", 0.4626, 0.7313, 0.4771], ["C", "2i", 0.469, 0.2106, 0.249], ["O", "2i", 0.0714, 0.5696, 0.2829], ["O", "2i", 0.1712, 0.799, 0.9602], ["O", "2i", 0.2432, 0.2921, 0.9169], ["O", "2i", 0.3956, 0.7244, 0.2126]], "relaxed_in": "r²SCAN+rVV10", "starting_structure": "a measured one from the Crystallography Open Database"}, "values": {"refractive_index_at_long_wavelengths": 1.67, "electronic_permittivity": 2.78, "refractive_index_at_589_nm": 1.69, "refractive_index_at_589_nm_by_polarisation": {"at 5° from b": 1.49, "at 31° from a": 1.76, "at 42° from c": 1.8}, "birefringence_at_long_wavelengths": 0.288, "birefringence_at_589_nm": 0.307, "abbe_number": 45, "onset_of_direct_absorption_at_1_per_μm_eV": 5.34, "onset_above_band_gap_eV": 1.03, "onset_of_direct_absorption_at_10_per_μm_eV": 6.37, "direct_absorption_at_589_nm_per_μm": 0, "efficiency_of_an_ideal_solar_cell_0.5_μm_thick_by_direct_absorption_percent": 0.0}, "ground_state": {"method": "r²SCAN+rVV10", "program": "dft", "energy_above_hull_meV_per_atom": 165, "magnetic_order": "ferromagnetic", "kind_of_order_is_decided_in_this_method": false}, "notes_on_the_results": {"notes": ["Every transition is moved up by 2.67 eV, which makes the least direct gap 4.45 eV, as in HSE06. The band gap in HSE06 is 4.31 eV, and without phonons nothing is absorbed between the two.", "The transition across r²SCAN+rVV10's least direct gap, at the zone-boundary point k = (0.5, 0, 0), is forbidden or nearly so: its Kane energy 2|p|²/m is under 0.01 eV. The first transition at that point whose mean Kane energy is 1 eV or more lies 2.16 eV higher.", "Direct absorption that is under 1 per μm, but can still matter in a thick piece, begins at the least direct gap of 4.45 eV.", "Some polarisation reaches 1 per μm at 5.25 eV, and each has done so by 5.66 eV. But they don't all reach it at once until 5.92 eV.", "Up to 11 eV, the mean ε₂, smoothed by 0.1 eV, has peaks of 3.5 at 7.4 eV, 2.6 at 8.5 eV, 1.5 at 9.4 eV and 1.8 at 10.1 eV.", "The shift exceeds the gap that it corrects, so the strength of the absorption near the edge is uncertain. Where that absorption is strong, the index is uncertain too, even at long wavelengths. In a magnet one shift for all transitions is crude, and those within an ion's own shell, which colour many such crystals, are missing. Local fields, which are strong in a molecule or a molecular ion, would lower the index most along its bonds, and can halve the birefringence, though they hardly changed a carbonate's.", "The remaining notes are on the crystal's structure and ground state.", "Its volume ends 6% smaller than in the measured structure from which it began. The calculation leaves out thermal and zero-point expansion.", "The magnetic order is undecided, since the lowest states are too close to rank with confidence.", "The gap depends on the order: in r²SCAN+rVV10 and on the same k-points, another state, with opposed spins and no net moment, has a gap that is 0.07 eV wider."]}, "run_times": {"this_property": ["HSE06 single point with band energies (39 atoms, 24 k-points, bands at 4 k-points, spin-polarised): 42 s on 16 vCPUs (AMD EPYC).", "r²SCAN+rVV10 single point with independent-particle optics (39 atoms, 126 k-points, 63-point k-mesh for the optics, 158 bands, k·p interpolation between the k-points, spin-polarised): 2.7 min on 16 vCPUs (Intel Xeon).", "r²SCAN+rVV10 single point with independent-particle optics (39 atoms, 126 k-points, 1 k-point for the optics, 50 empty bands, spin-polarised): 1.7 min on 16 vCPUs (AMD EPYC).", "Together these used 82 vCPU-minutes."]}}